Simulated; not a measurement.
{"formula": "EuAu2(SO4)4", "space_group": "C2/m", "property": "Bader charges", "method": {"name": "r²SCAN, with Bader's analysis of the density", "program": "our DFT code", "known_error": "In our tests on over 100 crystals, our DFT code's and VASP's mean charges of an element differed by 0.01 e in the median, and by about 0.3 e at most, in perchlorates, where our DFT code's match a calculation with all the electrons."}, "notes": ["Sites are numbered by element in the order of the structure's list, and are given only where an element's atoms differ by 0.05 e or more.", "A Bader charge is not an oxidation state: in a salt it's usually smaller, and in an alloy it also counts how the atoms share the space.", "Our own script averages the atoms' charges, and gives any maximum of the density on a bond between two like atoms of a non-metal or metalloid to those atoms.", "Electrons between the atoms, as in an electride, count as an atom's unless the density has a maximum there.", "The values leave out spin–orbit coupling.", "The remaining notes are on the crystal's structure and ground state.", "r²SCAN can make the volume of a compound of divalent Eu 5% too small. It also binds trivalent Eu too weakly, by about 0.6 eV for each Eu atom beyond its usual error, in our test against measurement.", "r²SCAN can choose the wrong magnetic order in a metal."], "caution": "The crystal's structure or ground state is in some doubt; see the notes after the results.", "structure": {"cell": {"a": 9.102, "b": 8.991, "c": 8.703, "beta": 109.98}, "sites": [["Eu", "2a", 0, 0, 0], ["Au", "2c", 0, 0, 0.5], ["Au", "2d", 0, 0.5, 0.5], ["S", "8j", 0.1674, 0.2506, 0.7387], ["O", "8j", 0.022, 0.3493, 0.6755], ["O", "8j", 0.1411, 0.1603, 0.8647], ["O", "8j", 0.1753, 0.1563, 0.5987], ["O", "8j", 0.1923, 0.1592, 0.2083]], "relaxed_in": "r²SCAN", "starting_structure": "a guess, made by putting other elements into another crystal's structure, and relaxing or resizing it with learned potentials"}, "values": {"mean_charges_e": {"Eu": 2.14, "Au": 1.24, "S": 4.07, "O": -1.3}, "charges_of_unlike_sites_e": {"Au1": 1.15, "Au2": 1.33, "O1": -1.18, "O2": -1.4, "O3": -1.23, "O4": -1.4}, "mean_basin_volumes_Å3": {"Eu": 16.6, "Au": 20.0, "S": 3.6, "O": 14.9}}, "ground_state": {"method": "r²SCAN", "program": "our DFT code", "energy_above_hull_meV_per_atom": 0, "magnetic_order": "ferromagnetic", "kind_of_order_is_decided_in_this_method": false}, "notes_on_the_results": {"notes": ["The basins leave out 8% of the cell, where the density is under 0.001 electrons per bohr³.", "The remaining notes are on the crystal's structure and ground state.", "Its Eu has a moment of about 6 μB, which marks it as trivalent, or nearly so. The real trivalent ion has no moment in its ground state, since its orbital moment, which is left out here, cancels its spin. r²SCAN also puts its one empty majority-spin 4f level at or just above the Fermi level, which closes any real gap or makes it far too narrow.", "The magnetic order is undecided, since the lowest states are too close to rank with confidence.", "The ground state's Fermi level lies about 0.2 eV above a gap of about 0.4 eV, with 1 electron between them for every 23 atoms, and about 0.2 eV below a gap of about 0.3 eV, with 1 hole between them for every 23 atoms. r²SCAN puts europium's filled 4f states too high, which often closes a gap, and then makes its magnetic order unreliable. In that functional the crystal's electrons nearly fill whole bands, so the real one may well be a semiconductor.", "Spin–orbit coupling takes the ground state's density of states at the Fermi level from 0.31 to 0.53 per eV per atom. So large a change may come from a sharp peak, and is then unreliable."]}, "run_times": {"this_property": ["Our DFT code, r²SCAN single point with Bader charges (23 atoms, 300 k-points, spin-polarised): 4.4 min on 16 vCPUs (Intel Xeon)."]}}